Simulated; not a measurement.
{"formula": "HoPd2Sn", "space_group": "Fm-3m", "property": "surface energy and work function", "of": {"face": "(1 1 0)", "termination": "HoPd2Sn, with HoPd2Sn at 2.37 Å beneath it as cut"}, "method": {"name": "r²SCAN on a slab", "program": "our DFT code", "known_error": "In our r²SCAN tests, work functions were 0.2 eV too low on average and up to 0.7 (37 faces of 16 crystals), and five elements' mean surface energies within 21% of measurement; compounds' are untested."}, "notes": ["The surface stress is rough: in our test on one face of a metal, it went from 0.8 to 1.9 N/m with the mesh and the thickness.", "The cut breaks 12.5 Ho–Pd (2.91 Å), 12.5 Ho–Sn (3.36 Å), 12.5 Pd–Pd (3.36 Å) and 12.5 Pd–Sn (2.91 Å) bonds per nm², for the two new faces together.", "The slab is bare and stoichiometric. A learned potential (PET-OMat) chose its cut and starting positions, from which r²SCAN relaxed it. A reconstruction may have been missed, and no other thickness was tried.", "The values leave out spin–orbit coupling.", "The remaining notes are on the crystal's structure and ground state.", "A real form can lie above another if it is made at high pressure or temperature. DFT can also misrank two forms, as r²SCAN puts rutile above anatase, and hcp Co above bcc.", "Ho is calculated as trivalent, with its 4f electrons held in the core, so their moment and levels are left out. Its PAW file is pslibrary's, regenerated with an added f projector that was set by agreement with VASP.", "The ground state's values with spin–orbit coupling are our DFT code's without it, plus the changes that VASP finds in r²SCAN, since our DFT code can't add it with our PAW files that hold 4f electrons in the core."], "structure": {"cell": {"a": 6.716}, "sites": [["Ho", "4a", 0, 0, 0], ["Pd", "8c", 0.25, 0.25, 0.25], ["Sn", "4b", 0.5, 0.5, 0.5]], "relaxed_in": "r²SCAN", "starting_structure": "a measured one from the Crystallography Open Database", "slab": {"atoms": 28, "thickness_A": 16.6, "surface_cell": {"a": 4.75, "b": 6.72, "gamma": 90.0}}}, "values": {"surface_energy_J_per_m2": 1.1, "work_function_eV": 3.57, "tensile_surface_stress_averaged_over_directions_N_per_m": 2.7, "outer_atoms_move_out_from_slab_middle_A": {"Ho": 0.17, "Pd": -0.14, "Sn": 0.02}}, "ground_state": {"method": "r²SCAN", "program": "our DFT code", "energy_above_hull_meV_per_atom": 9, "magnetic_order_without_4f_moments": "none"}, "notes_on_the_results": {"notes": ["The remaining notes are on the crystal's structure and ground state.", "The crystal lies 9 meV per atom above another structure of this formula, one from Alexandria in space group P6_3/mmc."]}, "run_times": {"this_property": ["The learned potential PET-OMat, first guess at the structure, which DFT may not use (4 atoms): 11 s on 4 vCPUs (AMD EPYC).", "The learned potential PET-OMat, screening and relaxations of candidate slabs, 3 runs (at most 112 atoms): from 35 s (1 face) to 99 s (8 faces) on 16 vCPUs (AMD EPYC), summing to 3.0 min.", "Our DFT code, r²SCAN relaxation in a fixed cell, 6 runs (cell with vacuum): from 11 s (16 atoms, 64 k-points, 5 steps) to 65 s (32 atoms, 40 k-points, 5 steps) on 16 vCPUs (AMD EPYC), summing to 3.8 min.", "Our DFT code, r²SCAN single point, 7 runs: from 26 s (16 atoms, 144 k-points, cell with vacuum) to 62 s (32 atoms, 84 k-points, cell with vacuum) on 16 vCPUs (AMD EPYC), summing to 4.7 min.", "Our DFT code, r²SCAN single point, 3 runs (4 atoms): from 38 s (2,448 k-points) to 81 s (3,024 k-points) on 4 vCPUs (AMD EPYC), summing to 2.8 min.", "Together these used 3.3 vCPU-hours.", "These runs were for 6 cuts of its faces together."]}}